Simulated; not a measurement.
{"property": "binding energies and charge levels of a defect pair", "host": "germanium", "formula": "Ge", "space_group": "Fd-3m", "defect": "As on a site of Ge next to an interstitial H", "symbol": "As_Ge–H_i", "method": "The defects' values and the gaps are calculated by DFT, and not measured. The main ones are the hybrid HSE06's, with r²SCAN's beside them where those were obtained. The program is the DFT code, a plane-wave PAW code, at 420 eV, with one mean-value k-point in each supercell. In every functional the cell is held at r²SCAN's lattice, and the host's sites and the distances between them are r²SCAN's. At each charge r²SCAN relaxed many starts in the small cell (sites, bonds made or broken, spins and random moves), and the best of those in the main cell. HSE06 then relaxed the best few at the charges that might be stable, with further starts where a carrier might settle on one atom. In the main cell the lowest states' energies add r²SCAN's change from that k-point to a 2×2×2 mesh. Charged cells have Kumagai and Oba's correction (Phys. Rev. B 89, 195205), by our own code, with the static permittivity. Band edges are the perfect crystal's in the same functional, a hybrid's from a coarse mesh plus r²SCAN's change to a fine one, and they aren't shifted to the measured gap. As a check of the size, r²SCAN's lowest structures were relaxed again in the large cell. There is no spin–orbit coupling, dispersion term or vibrational energy. Each run's spin is collinear and fixed. Open shells with no net spin were tried only on dangling bonds in a covalent crystal, or where some moments had turned over by themselves. Holes on separate anions were mostly tried only with parallel spins, so their net spin is undecided.", "known_error": "Against 60 measured levels of pairs, most of them in Si and none a deep one in an oxide, this method's HSE06 missed by 0.09 eV on average and by at most 0.42, so close levels or spins may be in the wrong order, and 14 of the 60 came out metastable or at or beyond a band's edge. Against 18 measured binding energies HSE06 missed by 0.21 eV on average and by at most 0.74, nearly always binding too strongly. Other functionals' values weren't checked against measurements. Levels in wide-gap oxides and nitrides are probably less sure, since they move with the share of exact exchange. The large cell moved about 95% of r²SCAN's levels and bindings by 0.09 eV or less, though it tends to move a layered host's further. Searching 61 defects again, with three times the random moves, found a lower state in HSE06 for 5 of them, by 0.2 to 0.5 eV, and at 7 of 183 stable charges.", "definitions": "The two parts are nearest neighbours of their kinds of site, and an interstitial lies beside its partner or on an atom beside it. A binding energy is the separate parts' energy less the pair's, so it's positive where they attract. At a fixed charge the parts share it in the cheapest way that their counted states allow, which may leave a hole (h⁺) or an electron (e⁻) to the crystal. At a given Fermi level each has its own stable charge, and electrons come and go at that level. A neutral defect is the lowest of its neutral state and its charged ones with their carriers given to the crystal, at the band's edge or self-trapped. Each charge has the lowest sites, shape and spin that were found for it, so a level may join states on unlike sites. Levels are thermodynamic. Stable charges, structures and unlabelled values are HSE06's. A level at or just beyond an edge is of a localised state, and may lie inside the real gap, above all where HSE06's is too narrow. Another functional's values are for the same charges, from its own valence band, and may lie outside its own gap. They're left out where no such state was obtained in it, or its lowest isn't counted. A state isn't counted if a carrier has over 30% of its weight spread on the far half of the atoms, so shallow, hydrogen-like levels are missing, and such a donor or acceptor shows as charged across the gap. Nor is one in which the host breaks down at an extreme charge, by joining its anions with more holes than the parts bring or by further atoms leaving their sites, though most that have a milder charge's shape do count, as do most pairs with v_O at +2. Such states weren't searched in full. A state's energy is its cell's less the perfect cell's, with its electrons exchanged at the valence band's top and no reservoir for its atoms. Its nearest atoms are in Å from its middle. An atom's moment is the spin in its share of the cell, which can be a neighbour's dangling bond's. A small v is a vacancy.", "notes_with_values_in_HSE06_unless_they_name_another_method": [], "band_gap_eV": {"HSE06": 0.75, "r2SCAN": 0.35}, "binding_energies": {"at_fixed_charge": [{"reaction": "As_Ge(+1) + H_i(-1) → As_Ge–H_i(0)", "binding_eV": {"HSE06": 0.9, "r2SCAN": 0.87, "r2SCAN_in_the_large_cell": 0.88}}], "by_fermi_level_in_HSE06": [{"fermi_level": "the valence band's top", "reaction": "As_Ge(+1) + H_i(+1) + 2 e⁻ → As_Ge–H_i(0)", "binding_eV": {"HSE06": 0.01}}, {"fermi_level": "mid-gap", "reaction": "As_Ge(+1) + H_i(+1) + 2 e⁻ → As_Ge–H_i(0)", "binding_eV": {"HSE06": 0.76}}, {"fermi_level": "the conduction band's bottom", "reaction": "As_Ge(+1) + H_i(-1) → As_Ge–H_i(0)", "binding_eV": {"HSE06": 0.9}}], "between_neutral_defects_in_HSE06": {"binding_eV": {"HSE06": 1.42}, "with_their_carriers_in_the_crystal": ["As_Ge(+1)"]}}, "stable_charges_in_HSE06": [0], "charge_transition_levels": [], "parts_alone": {"As_Ge": {"stable_charges_in_HSE06": [1], "charge_transition_levels": []}, "H_i": {"stable_charges_in_HSE06": [1, -1], "charge_transition_levels": [{"transition": "(+1/-1)", "above_valence_band_eV": {"HSE06": 0.45, "r2SCAN": 0.28, "r2SCAN_in_the_large_cell": 0.29}, "below_conduction_band_in_HSE06_eV": 0.3}], "levels_of_metastable_charges_between": [{"transition": "(+1/0)", "above_valence_band_eV": {"HSE06": 0.67}, "below_conduction_band_in_HSE06_eV": 0.08}, {"transition": "(0/-1)", "above_valence_band_eV": {"HSE06": 0.23}, "below_conduction_band_in_HSE06_eV": 0.52}]}}, "states": [{"method": "HSE06, with r²SCAN's change to the finer mesh in its energy", "charge": 2, "stable_for_fermi_levels_eV": null, "net_spin_μB": 0, "structure": "One H lies between the sites, with 2 Ge at 1.65 to 1.69 Å. One As lies on a 4-fold site of Ge, with 4 Ge at 2.47 to 2.51 Å and 1 H at 3.07 Å. Those two atoms are 3.07 Å apart. Of the host's other atoms, these have drawn apart: Ge–Ge from 2.46 to 3.31 Å.", "energy_eV": {"HSE06": -575.84}, "of_which_Kumagai_Oba_correction_eV": 0.301}, {"method": "HSE06, with r²SCAN's change to the finer mesh in its energy", "charge": 1, "stable_for_fermi_levels_eV": null, "net_spin_μB": 1, "structure": "One H lies between the sites, with 1 Ge at 1.68 Å and 1 As at 1.72 Å. One As lies 0.52 Å from a 4-fold site of Ge, with 1 H at 1.72 Å and 3 Ge at 2.46 Å. Those two atoms are 1.72 Å apart. Its largest moments, in μB, are 0.32 on As, 0.21 on Ge and 0.14 on H.", "energy_eV": {"HSE06": -575.606}, "of_which_Kumagai_Oba_correction_eV": 0.08}, {"method": "HSE06, with r²SCAN's change to the finer mesh in its energy", "charge": 0, "stable_for_fermi_levels_eV": [0.0, 0.75], "net_spin_μB": 0, "structure": "One As lies on a 4-fold site of Ge, with 4 Ge at 2.47 to 3.08 Å. One H lies between the sites, with 1 Ge at 1.60 Å. Those two atoms are 4.67 Å apart.", "energy_eV": {"HSE06": -576.117}, "of_which_Kumagai_Oba_correction_eV": 0, "nearest_atoms": ["As -1.36 1.35 -1.35", "H 1.36 -1.35 1.35", "Ge 0.43 -0.43 0.43", "Ge -2.85 0.07 -2.84", "Ge -2.85 2.84 -0.06", "Ge -0.07 2.84 -2.84", "Ge 2.86 -2.87 -0.03", "Ge 2.86 0.03 2.87", "Ge -0.04 -2.87 2.87", "Ge 1.47 -1.47 -1.50", "Ge 1.47 1.50 1.47", "Ge -1.50 -1.47 1.47", "Ge 4.24 -1.41 1.41", "Ge 1.40 -4.24 1.41", "Ge 1.40 -1.41 4.24"], "next_state_found": {"method": "HSE06", "higher_by_eV": {"HSE06": 0.45}, "net_spin_μB": 0, "structure": "One H lies between the sites, with 1 As at 1.60 Å and 9 Ge at 2.61 to 3.01 Å. One As lies 0.58 Å from a 4-fold site of Ge, with 1 H at 1.60 Å and 4 Ge at 2.47 to 2.81 Å. Those two atoms are 1.60 Å apart."}}], "search": {"charges_tried": [-2, -1, 0, 1, 2, 3, 4], "r2SCAN_relaxations_in_the_small_cell": 386, "r2SCAN_relaxations_in_the_main_cell": 23, "HSE06_relaxations": 9}, "host_crystal": {"lattice": "relaxed in r²SCAN", "primitive_cell_Å": ["0.0000 2.8377 -2.8377", "-2.8373 -2.8377 0.0000", "0.0000 2.8377 2.8377"], "atoms_Å": ["Ge -2.1280 0.7094 -2.1283", "Ge -0.7093 2.1283 2.1283"], "static_permittivity_in_r2SCAN_xx_yy_zz": [17.6, 17.6, 17.6], "supercells": {"small": {"atoms": 64, "nearest_image_Å": 11.3}, "main": {"atoms": 216, "nearest_image_Å": 17.0, "matrix": [[3, 6, 3], [3, 0, 3], [3, 0, -3]], "k_point": [0.23, -0.23, -0.25]}, "large": {"atoms": 440, "nearest_image_Å": 23.7}}}, "run_times": ["search of many r²SCAN relaxations, four at a time, in the small cell, 11 runs (64 to 65 atoms): 1,000 to 2,443 s each on 16 vCPUs (AMD EPYC).", "r²SCAN relaxation, in the main cell: 79 s on 32 vCPUs (AMD EPYC).", "r²SCAN relaxation, in the main cell, 23 runs: 6 to 13 s each on one H100.", "HSE06 band edges, in the primitive cell (2 atoms): 10 s on 32 vCPUs (AMD EPYC).", "r²SCAN band edges, in the primitive cell, 2 runs (2 atoms): 6 to 20 s each on 32 vCPUs (AMD EPYC).", "HSE06 relaxation, in the main cell, 10 runs: 16 to 44 s each on one H100.", "r²SCAN single point, in the main cell on 2×2×2 k-points: 239 s on 32 vCPUs (AMD EPYC).", "r²SCAN single point, in the main cell on 2×2×2 k-points, 8 runs: 11 to 21 s each on one H100.", "r²SCAN single point, in the main cell, 4 runs: 5 to 8 s each on one H100.", "r²SCAN relaxation, in the large cell, 3 runs: 14 to 21 s each on one H100."]}